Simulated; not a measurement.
{"formula": "RuO2", "space_group": "Pa-3", "property": "the elastic constants, and the bulk, shear and Young's moduli", "method": {"name": "small strains, starting from the crystal as relaxed in vdW-DF3-opt2", "program": "VASP 6.6.1", "run_in": "vdW-DF3-opt2", "as_run": ["VASP strained the relaxed crystal, in vdW-DF3-opt2."], "in_general": "The cell is strained slightly along each independent direction, its atoms are relaxed, and the elastic constants are read from the stresses, in the ground state's own method and magnetic order. The moduli are Hill's means for a dense polycrystal at 0 K. They say how a perfect crystal gives at first, and nothing of when it yields or breaks. Our DFT code, VASP or ABINIT gives the forces and stresses, and our own scripts fit the constants to them. Outside our DFT code they also relax the atoms, and they correct VASP's stress for its cutoff."}, "notes": ["VASP strained the relaxed crystal, in vdW-DF3-opt2."], "structure": {"cell": {"a": 4.847}, "sites": [["Ru", "4a", 0, 0, 0], ["O", "8c", 0.3515, 0.3515, 0.3515]], "relaxed_in": "vdW-DF3-opt2", "starting_structure": "a calculated one from the Materials Project"}, "values": {"bulk_modulus_in_GPa": 299, "shear_modulus_in_GPa": 155, "Young's_modulus_in_GPa": 397}, "notes_on_the_results": {"notes": ["Elastic constants in GPa (atoms relaxed under strains of about 2%): C₁₁ = 484, C₁₂ = 206, C₄₄ = 167.", "A polycrystal, by Hill's mean: bulk modulus 299 GPa, shear modulus 155 GPa, Young's modulus 397 GPa, Poisson's ratio 0.28."]}, "run_times": {"this_calculation": ["The learned potential PET-OMat, finite-difference Hessian to precondition DFT's relaxation, 2 runs (12 atoms): 13 s each on 4 vCPUs (Intel Xeon).", "VASP, vdW-DF3-opt2 relaxation in a fixed cell for the elastic constants, 2 runs (12 atoms, 12×12×12 k-mesh, 3 steps): 25 to 28 min each on 16 vCPUs (AMD EPYC).", "Together these used 14 vCPU-hours."]}}